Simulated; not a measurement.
{"formula": "Hf2ZrB6", "space_group": "P6/mmm", "property": "plasma frequency and Fermi velocity", "method": {"name": "r²SCAN", "program": "The DFT code and BoltzTraP2 26.3.1", "known_error": "In our tests on 28 metals, its plasma frequencies missed the measured ones by 13% in the median and were mostly too high, most of all in the magnets Fe and FeSn, at 1.7 and 2.6 times the measured."}, "notes": ["BoltzTraP2 interpolated the bands from 1127 irreducible k-points. The sums over the Fermi surface are at 300 K, without spin–orbit coupling. The plasma frequency is Drude's, unscreened. All electrons are taken to have one mean free path λ, which isn't calculated. Correlations that make electrons heavier are left out."], "structure": {"cell": {"a": 3.147, "c": 10.51}, "sites": [["Hf", "2e", 0, 0, 0.3348], ["Zr", "1a", 0, 0, 0], ["B", "2d", "1/3", "2/3", 0.5], ["B", "4h", "1/3", "2/3", 0.17]], "relaxed_in": "r²SCAN", "starting_structure": "a calculated one, made by putting other elements into a structure from the Materials Project or the Crystallography Open Database and relaxing it with the learned potential PET-OMat"}, "values": {"plasma_frequency_eV": 4.65, "rms_fermi_velocity_1e5_m_per_s": 9.8, "resistivity_times_mean_free_path_1e-16_ohm_m2": 22.7, "lowest_plasma_frequency_eV": 4.43, "highest_plasma_frequency_eV": 4.75, "resistivity_times_mean_free_path_along_best_axis_1e-16_ohm_m2": 21.7, "resistivity_times_mean_free_path_along_worst_axis_1e-16_ohm_m2": 24.9}, "ground_state": {"method": "r²SCAN", "program": "dft", "energy_above_hull_meV_per_atom": 0, "magnetic_order": "none"}, "notes_on_the_results": {"notes": ["The plasma frequency is 4.75 eV in the ab plane and 4.43 along c, with a root mean square of 4.65. On their own k-mesh, these sums have 0.086 states per eV and atom at the Fermi level.", "The resistivity times λ is 21.7 × 10⁻¹⁶ Ω m² in the ab plane and 24.9 along c, with a harmonic mean of 22.7."]}, "run_times": {"this_property": ["r²SCAN single point with band energies, 2 runs (9 atoms, 588 k-points): 11 s (bands at 81 k-points) and 15 s (bands at 192 k-points) on 4 vCPUs (AMD EPYC).", "r²SCAN single point with band energies, 5 runs (9 atoms, 588 k-points): from 8 s (bands at 320 k-points) to 13 s (bands at 1,127 k-points) on 16 vCPUs (AMD EPYC), summing to 53 s.", "BoltzTraP2, band interpolation and Boltzmann transport, 4 runs (9 atoms, 4 bands): from 10 s (192 irreducible k-points) to 17 s (1,127 irreducible k-points) on 4 vCPUs (AMD EPYC), summing to 50 s.", "Together these used 19 vCPU-minutes."]}}